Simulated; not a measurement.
{"formula": "Zr2Mo2C3", "space_group": "C2/m", "property": "phonon-limited electrical resistivity", "method": {"name": "Harmonic phonons and their coupling to the electrons by linear response in r²SCAN, without spin–orbit coupling, and then the Boltzmann equation, whose result our own script scales to the converged plasma energy", "program": "dft", "known_error": "In our tests it gave 0.35 to 1.6 times the measured resistivities of 37 compounds, and typically 0.85 times."}, "notes": ["The mesh of phonons stands for a supercell 12 Å wide. The electrons' smearing of 0.4 eV, with which the phonons were calculated, can hide a weak charge-density wave. For the sums over the Fermi surface, the phonons and their coupling were interpolated onto a much denser mesh.", "The resistivity that is given without an axis is the inverse of the conductivity's mean over directions, the mean free path is a mean too, and the plasma energy a root mean square.", "The wire is a square one along the best of three directions at right angles, whose walls scatter every electron diffusely. Wires in other directions may differ: in our two tests on cubic metals, they gave up to 7% more in NiAl, and about twice as much in ReO₃.", "In our tests on 20 superconductors, λ in r²SCAN was typically 1.5 times the value inferred from experiment."], "caution": "Some of these results are doubtful; see the notes after them.", "values": {"resistivity_300K_microohm_cm": 32, "principal_resistivity_300K_microohm_cm": [26, 33, 40], "directions_of_principal_resistivity": ["at 51° to a", "along b", "at 33° to c"], "resistivity_rise_300K_percent_per_K": 0.43, "resistivity_77K_microohm_cm": 3.3, "resistivity_of_8nm_wire_along_best_of_three_axes_300K_microohm_cm": 49, "current_weighted_mean_free_path_300K_nm": 5.2, "drude_lifetime_300K_fs": 9.6, "electronic_thermal_conductivity_by_wiedemann_franz_300K_W_per_m_K": 23, "plasma_energy_eV": 4.0, "principal_plasma_energy_eV": [3.6, 4.0, 4.4], "directions_of_principal_plasma_energy": ["at 30° to c", "along b", "at 49° to a"], "root_mean_square_fermi_speed_1e6_m_per_s": 0.44, "states_of_both_spins_at_fermi_level_per_eV_per_atom": 0.42, "electron_phonon_coupling_lambda": 0.5, "transport_electron_phonon_coupling": 0.5, "phonon_energy_below_which_half_of_the_transport_coupling_lies_meV": 25, "phonon_energy_below_which_half_of_the_resistivity_at_77K_lies_meV": 19}, "structure": {"cell": {"a": 11.017, "b": 3.204, "c": 5.488, "beta": 108.15}, "sites": [["Zr", "4i", 0.385, 0, 0.1559], ["Mo", "4i", 0.1489, 0, 0.3413], ["C", "2a", 0, 0, 0], ["C", "4i", 0.2472, 0, 0.748]], "relaxed_in": "r²SCAN", "starting_structure": "a calculated one from the Open Quantum Materials Database"}, "ground_state": {"method": "r²SCAN", "program": "dft", "energy_above_hull_meV_per_atom": 6, "magnetic_order": "none"}, "notes_on_the_results": {"notes": ["In μΩ cm, the resistivity is 1207 times the transport coupling, λ_tr, over the square of the plasma energy in eV, times 0.84 for how fully 300 K excites the phonons, and times 1.00 for the rest: the current favours the states that scatter least, and the bands change within kT of the Fermi level. The rise with temperature and the value at 77 K are by Ziman's formula, which at 77 K lay 10 to 80% above the full Boltzmann equation in our tests.", "The mean free path isn't scaled to the converged plasma energy, and its convergence with the mesh for the Fermi surface wasn't checked. With an eighth of the points on the mesh for the Fermi surface, the resistivity comes out within 1%, and the wire's differs by under 1%. The full mesh's density of states is within 3% of the converged one. The phonons' own mesh wasn't refined. At q = (0, 0, 0.5), q = (0.5, 0.5, 0) and q = (1, 0, −0.5) in the reciprocal axes of the cell that is given, where a distortion would double the primitive cell, the phonons are merely interpolated, so an instability there could be missed."]}, "run_times": {"this_property": ["r²SCAN single point, 2 runs (7 atoms): 15 s (120 k-points) and 26 s (972 k-points) on 4 vCPUs (Intel Xeon).", "r²SCAN relaxation (7 atoms, 432 k-points, 4 steps): 5 s on 16 vCPUs (AMD EPYC).", "r²SCAN DFPT electron–phonon coupling with its ground state, Boltzmann resistivity and Eliashberg equations (7 atoms, 432 k-points, 16-point q-mesh, 8,192-point fine k- and q-mesh): 56 min on 60 vCPUs (Intel Xeon).", "Together these used 56 vCPU-hours."]}}